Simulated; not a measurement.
{"formula": "BaAgAs", "space_group": "P6_3/mmc", "property": "electric field gradients and quadrupole couplings", "method": {"name": "r²SCAN+rVV10", "program": "dft", "known_error": "In our tests on 74 crystals, 83 quadrupole couplings of various elements lay typically 10% from the measured ones, and within 25% four times in five, though small ones can be far off."}, "notes": ["The gradients are for atoms at rest. Vzz is the tensor's principal value of largest size. A coupling is the size of eQVzz/h, for the isotope's tabulated quadrupole moment Q (Stone, IAEA, INDC(NDS)-0833, 2021)."], "caution": "The crystal's structure or ground state is in some doubt; see the notes after the results.", "values": {"sites": {"Ba": {"Vzz_1e21_V_per_m2": -1.78, "asymmetry": 0.0, "isotope": "137Ba", "quadrupole_coupling_size_MHz": 10.2, "highest_NQR_line_MHz": 5.08}, "Ag": {"Vzz_1e21_V_per_m2": 20.5, "asymmetry": 0.0}, "As": {"Vzz_1e21_V_per_m2": -10.8, "asymmetry": 0.0, "Vzz_axis": "along c", "isotope": "75As", "quadrupole_coupling_size_MHz": 81.5, "highest_NQR_line_MHz": 40.7}}}, "structure": {"cell": {"a": 4.608, "c": 8.907}, "sites": [["Ba", "2a", 0, 0, 0], ["Ag", "2c", "1/3", "2/3", 0.25], ["As", "2d", "1/3", "2/3", 0.75]], "relaxed_in": "r²SCAN+rVV10", "starting_structure": "a measured one from the Crystallography Open Database"}, "ground_state": {"method": "r²SCAN+rVV10", "program": "dft", "energy_above_hull_meV_per_atom": 0, "magnetic_order": "none"}, "notes_on_the_results": {"notes": ["By Löwdin's projections, As's p orbital along the axis of Vzz holds 1.46 electrons, and the two across it 1.32 each on average. These counts move charge from anions to cations, so they compare only between sites with like neighbours, and to about 0.03 electron. So small an imbalance says little about the gradient.", "The remaining notes are on the crystal's structure and ground state.", "In r²SCAN+rVV10, a gap as narrow as this crystal's is often half the real one, or less."]}, "run_times": {"this_property": ["r²SCAN+rVV10 single point with electric field gradients (6 atoms, 320 k-points): 12 s on 4 vCPUs (Intel Xeon).", "r²SCAN+rVV10 single point (6 atoms, 320 k-points): 14 s on 4 vCPUs (Intel Xeon).", "Together these used 1.7 vCPU-minutes."]}}